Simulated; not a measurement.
{"material": "amorphous Ge₉Te₈₄S₇", "nominal_atomic_percent": {"Ge": 9.0, "S": 7.0, "Te": 84.0}, "how_its_cells_were_made": "A learned potential (a NEP) cooled 6 melts of about 100 atoms (starting temperature 1200 K) at 0.7 K/ps, under 0.3 GPa, and another, PET-MAD, annealed them. VASP, in r²SCAN+rVV10 without spin, then relaxed each glass's atoms and volume at 0 K. The melts were cooled under a load, which was chosen to bring six trial glasses near their measured densities. So fast a quench leaves more disorder than a real glass has, and the composition may really crystallise or unmix.", "cell": "Number 6 of 6. One cell's values scatter about the glass's.", "atoms_in_the_cell": {"Ge": 9, "S": 7, "Te": 84}, "structure": {"method": "A learned potential's quench, last relaxed in r²SCAN+rVV10 by our DFT code.", "cubic_cell_side_angstrom": 15.187, "positions_angstrom": {"Ge": [[2.16, 10.1, 5.43], [9.75, 14.22, 11.4], [11.21, 9.1, 5.8], [12.53, 12.55, 9.97], [9.59, 12.82, 14.57], [13.61, 8.51, 6.14], [14.78, 11.5, 7.15], [11.65, 10.08, 14.64], [14.49, 11.51, 12.61]], "S": [[10.92, 14.05, 9.48], [14.21, 13.15, 8.55], [9.54, 12.22, 12.4], [1.83, 11.7, 6.95], [11.65, 12.25, 0.04], [14.49, 9.44, 7.96], [13.3, 13.28, 11.93]], "Te": [[6.12, 6.57, 0.32], [9.27, 3.88, 0.15], [5.43, 11.48, 12.33], [0.47, 3.73, 8.37], [10.13, 6.71, 6.2], [2.41, 14.16, 12.12], [4.36, 14.29, 4.68], [3.68, 8.63, 8.96], [13.19, 1.33, 5.99], [2.23, 4.42, 1.84], [5.21, 7.06, 2.96], [3.24, 7.92, 6.33], [6.0, 1.51, 5.47], [11.64, 3.69, 3.14], [8.62, 3.79, 12.7], [12.98, 9.02, 1.39], [6.22, 13.15, 7.36], [9.44, 1.78, 3.65], [7.1, 6.16, 12.32], [4.79, 3.07, 2.88], [10.49, 10.14, 3.51], [11.83, 14.09, 5.98], [10.6, 14.47, 3.41], [0.25, 9.13, 0.01], [1.71, 4.96, 13.08], [9.17, 0.13, 15.19], [13.55, 5.17, 10.55], [5.5, 2.62, 12.77], [4.28, 11.23, 14.92], [4.66, 13.79, 0.65], [2.08, 1.11, 14.95], [13.8, 14.88, 2.66], [3.57, 6.84, 14.43], [15.12, 9.37, 4.15], [8.88, 8.27, 12.05], [3.08, 4.11, 7.36], [13.72, 6.07, 2.89], [6.17, 14.12, 13.03], [6.02, 2.71, 9.9], [1.2, 11.01, 10.9], [11.38, 10.21, 9.83], [0.74, 7.01, 11.47], [9.29, 8.89, 14.78], [11.54, 6.01, 12.35], [7.33, 14.76, 10.55], [7.32, 8.83, 6.03], [11.99, 2.34, 8.24], [5.63, 1.84, 0.58], [15.01, 1.46, 9.86], [2.87, 1.71, 12.04], [1.42, 0.1, 2.49], [10.79, 0.84, 12.94], [0.66, 5.64, 4.67], [6.67, 4.45, 5.91], [8.06, 8.69, 3.29], [14.75, 0.33, 14.05], [0.21, 11.92, 14.98], [12.95, 9.38, 12.47], [7.18, 11.64, 9.63], [14.17, 2.87, 12.12], [7.98, 11.46, 0.91], [12.02, 4.75, 14.84], [7.38, 4.49, 3.24], [13.84, 5.95, 6.62], [8.04, 0.32, 7.14], [7.15, 13.83, 2.13], [5.9, 11.15, 5.39], [9.56, 3.14, 6.98], [6.45, 8.96, 9.09], [2.11, 15.19, 6.1], [3.29, 11.07, 3.26], [9.98, 6.06, 3.25], [3.51, 0.73, 8.35], [15.12, 5.6, 0.39], [8.81, 4.67, 9.25], [1.12, 2.7, 3.74], [2.97, 8.53, 2.13], [13.23, 1.68, 0.82], [2.71, 9.14, 12.39], [4.63, 5.1, 9.38], [13.69, 11.92, 4.8], [10.31, 11.0, 7.31], [10.46, 6.95, 9.15], [3.71, 13.56, 9.74]]}}, "density": {"method": "The volume that VASP's r²SCAN+rVV10 gave after the learned potential's quench.", "known_error": "It was about 4% under the measured density in 32 chalcogenide glasses and films.", "g_per_cm3": 5.5}, "thermal_conductivity": {"method": "Calculated by the harmonic theory of Allen and Feldman, in r²SCAN+rVV10 without spin, by our plane-wave PAW DFT code. That relaxed the cell's atoms again at its volume, to 0.003 eV/Å, and found its force constants by perturbation theory, at 300 eV and Γ. They were interpolated to 4×4×4 wavevectors. The long-ranged forces of the Born charges are left out in this cell, where the filled and empty levels at that k-point, which may be a defect's, lie within 0.5 eV, and the levels there are smeared by 0.05 eV. A mode's diffusivity sums its couplings to the others by the heat flux, and we gave that sum's delta function a Gaussian's standard deviation of 0.27 meV, which is four spacings of the lower half of the modes. The modes have Bose–Einstein statistics, and the structure is frozen at every temperature. Anharmonicity, the long free paths of sound waves, any electrons' heat and a film's interfaces are left out.", "known_error": "It usually reads low, and it failed its check on changes. For about 35 chalcogenide glasses and films at room temperature, it gave a median of about 0.75 of the measured value, and 0.6 to 1.15 for eight in ten. Most bulk selenides read about 0.7, as did Ge₂Sb₂Te₅, the best-measured film, while one laboratory's films and two Te-rich glasses mostly read high. It followed the changes among bulk Ge–Ga–Se glasses, but among like tellurides it did worse than assuming none. Other temperatures are unchecked, and many such glasses soften or crystallise below 600 K.", "at_300_k_w_per_m_k": 0.135, "along_x_y_and_z_at_300_k_w_per_m_k": [0.14, 0.121, 0.144], "by_temperature_w_per_m_k": {"100 K": 0.128, "150 K": 0.132, "200 K": 0.134, "250 K": 0.135, "300 K": 0.135, "400 K": 0.136, "500 K": 0.136, "600 K": 0.136}}, "run_times": ["r²SCAN+rVV10 relaxation, perturbation theory and Allen–Feldman sums in our DFT code (100 atoms): 3,120 s on 16 vCPUs (AMD EPYC)."]}